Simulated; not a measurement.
{"film": "amorphous In–Zn oxide (In:Zn = 1:3)", "defect": "one added F", "series": "Added F atoms in amorphous In–Zn oxide (In:Zn = 1:3), from site to site", "method": "Plane-wave PAW DFT in our DFT code, at the one k-point (¼, ¼, ¼) and at the film's own fixed lattice. r²SCAN found the structures, with the middle of a smooth cutoff at 330 eV in the searches and then at 540 eV. HSE06, DD-PBE0 and HISS are single points at those structures, at 510 eV. DD-PBE0 has 1/ε∞ = 0.252 of exact exchange, by the film's calculated ε∞, and HISS is a double range-separated hybrid. An even number of electrons was relaxed without spin, and then tested for a lower magnetic state in r²SCAN, but not in the hybrids. \"HSE06, relaxed\" is no single point, but has each structure converged again in HSE06. At each charge DFT relaxed starting structures about the site. Where a first round of those gave a form of the wanted sort, with an even number of electrons, a learned potential proposed more. The lowest form of that sort was taken, which needn't be the lowest in the cell. Where hops were searched, it then settled, step by step, into any lower minimum that it reaches with its charge kept, either over less than 0.2 eV or, if that minimum is no hop away, by a way no higher than its lowest hop. The film wasn't annealed about it. Only the ion F⁻ was searched, between the film's atoms or in the place of an O that it pushes out. The first starts lay within about 3.5 Å of the chosen O, and were followed wherever they relaxed to. A formation energy has the Fermi level at the same method's conduction edge, counts F from ½F₂ at rest, and has Kumagai and Oba's correction for a charge's images. The edges are from a 2×2×2 mesh through Γ. Electrons that spread over more than a quarter of the atoms are the band's, and give no value. Atoms' charges and spins, lengths and harmonic wavenumbers are r²SCAN's, the last with all but the defect's own atoms held. A free energy adds the ideal gases, those atoms' modes and an O₂'s spin states, less the chosen O's three modes for each O of the film that those atoms include or replace, and no other change in the film's vibrations or edges. To see whether the glass itself had relaxed, each of r²SCAN's forms was undone and relaxed, which can miss a gain. A form one hop away wasn't, and may include one. It's the end of a hop that was recorded, and others may end lower. In, Ga and Zn count as bonded to O, F or N within 2.65, 2.35 and 2.5 Å, and to Cl within 0.35 more. Two anions are bonded within 2.1 Å, or 2.3 with Cl. A metal's count of O leaves out an added O₂. Its bond to O is broken or made if it passes that length by 0.15 Å on both sides. Coordinates are in Å from the middle of the defect's anions, or from the O that has most of a lone hole, as are a form's distances to the chosen site and to other forms. The film's change leaves out any atom that is added or taken out, with its bonds.", "film's_making": "The film is modelled by 7 cubic, periodic and stoichiometric cells of 153 atoms, with no surface and no hydrogen of their own. A learned potential cooled each from a melt, at 30 K/ps from 1,900 to 700 K, at no pressure. Most compositions were cooled more slowly, but those like this one then tend to crystallise. 3 more of this film's cells were dropped for beginning to crystallise. r²SCAN relaxed the cells to zero pressure, though a cube keeps a shear stress of about 1 GPa, and aged them: it put a vacancy (neutral, and +2) or a proton at each O, or a hydride beside each metal atom, relaxed, undid that and relaxed again, and kept any form that was over 0.04 eV lower with no O–O or metal–metal bond. A wider search can still find lower ones. A sputtered or ALD film isn't made so, and its structure may differ.", "known_errors": "At 30 sites of ten such defects in three compositions, r²SCAN's search was repeated with up to twice the starts and other random shakes. Of their 55 forms, 51 kept their energy within 0.05 eV. The other four differed by 0.3 to 0.5 eV (20 to 35% of r²SCAN's mean gap), two each way, so a search can miss a lower form. In cells four times as large, relaxed again in r²SCAN at the lower cutoff and with no new search, 55 formation energies moved by 0.13 eV, and 39 levels by 0.12 (root mean squares; both about 9% of that gap). Those of charged added O, of two holes and of two trapped electrons moved by up to 0.5. At the same structures, 16 r²SCAN levels differed in VASP by 0.04 eV, and 47 formation energies by 0.08 (root mean squares; 3 and 6% of that gap).", "lab_check": "No energy or level of this defect in an amorphous film was compared with a measurement, so those and their trends with composition are unchecked. In crystals, the enthalpies of making ZnF₂ and GaF₃ from their metals' oxides and F₂, with O₂ given off, were compared with measured ones, at 298 K and with r²SCAN's harmonic modes. HSE06's were 2.5% off (0.05 eV for each F; a root mean square), within our bar of 0.2 eV, r²SCAN's and DD-PBE0's 3%, and HISS's 6%. HSE06's gap of amorphous InGaZnO₄ is 21% under measured ones, and DD-PBE0's and HISS's are 8 to 9% over.", "cell": {"atoms": "In18 Zn54 O81", "side_Å": 12.35, "film's_density_g/cm³": 6.03}, "site": "cell 1, site 89, an O that was chosen at random, apart from its cell's others", "cell's_gap_eV": {"r²SCAN": 0.95, "HSE06": 2.07, "DD-PBE0": 2.78, "HISS": 2.97, "HSE06, relaxed": 2.12}, "calculated_static_permittivity_in_the_correction": 13.3, "charges": [{"charge": "−1", "starting_structures": "45", "it_is": "a fluoride ion", "its_anions": [{"atom": "F", "its_metals_(and_how_many_O_each_has)": "Zn at 1.96 Å (3 O), Zn at 2.05 Å (4 O)", "Bader_charge_e": -0.8}], "from_the_chosen_site_Å": 4.77, "film's_change": {"furthest_move": "O by 0.50 Å", "bonds_broken": "1 Zn–O"}, "atoms_within_3.5_Å_xyz": "F 0.00 0.00 0.00; Zn 0.64 -1.21 1.41; Zn -0.97 1.56 -0.91; O 0.89 1.80 -1.73; O 2.72 -0.19 -0.27; O -2.74 0.34 -0.12; Zn 1.85 0.10 -2.07; O -1.16 -1.24 2.27; O 0.56 -2.78 0.21; O 1.41 1.76 1.79; In 2.16 2.12 -0.12; Zn 1.33 -2.43 -1.54; O -1.60 0.95 -2.64; Zn -0.15 2.96 1.59; Zn -2.68 -0.58 -1.96; In -2.91 -1.43 0.97; O 0.84 -1.25 -3.04; O -1.62 3.07 0.13", "its_own_atoms'_wavenumbers_cm⁻¹": [407, 224, 130], "formation_energy_eV": {"r²SCAN": -2.63, "HSE06": -2.61, "DD-PBE0": -2.93, "HISS": -3.31, "HSE06, relaxed": -2.63}, "of_which_the_images'_correction_in_r²SCAN_eV": 0.12, "to_add_for_a_free_energy_eV": {"against": "1 bar of F₂", "100 °C": 0.31, "250 °C": 0.42}}], "note_on_the_runs": "A run of rough relaxations has up to four, with the time of all and the steps of the longest.", "run_times": ["rough r²SCAN relaxations of a search, in our DFT code, 13 runs (153 to 154 atoms): 72 to 1,549 s each on 4 vCPUs (AMD EPYC, Intel Xeon).", "relaxations with a learned potential, and not DFT (154 atoms): 6 s on one shared H100.", "r²SCAN relaxation and single point, in our DFT code, 2 runs (153 to 154 atoms): 182 to 212 s each on 8 vCPUs (AMD EPYC, Intel Xeon).", "single points in HSE06, DD-PBE0, HISS, with the search for lower states, in our DFT code (154 atoms): 35 s on one H100.", "HSE06 relaxation and single point, in our DFT code (154 atoms): 20 s on one H100.", "r²SCAN force constants by finite differences, in our DFT code, 2 runs (153 to 154 atoms): 203 to 334 s each on 8 vCPUs (AMD EPYC).", "the molecule F₂ in each method, with its modes, in our DFT code (2 atoms): 129 s on 8 vCPUs (AMD EPYC).", "rough r²SCAN relaxations of a search, in our DFT code (153 atoms): 41 s on 8 vCPUs (AMD EPYC).", "r²SCAN relaxation and single point, in our DFT code (153 atoms): 15 s on one H200.", "single points in HSE06, DD-PBE0, HISS, with the search for lower states, in our DFT code (153 atoms): 46 s on one H200.", "HSE06 relaxation and single point, in our DFT code (153 atoms): 18 s on one H200.", "single points in r²SCAN, HSE06, DD-PBE0, HISS, with the search for lower states, in our DFT code (153 atoms): 107 s on one H200.", "single points in HSE06, with the search for lower states, in our DFT code (153 atoms): 33 s on one H200."]}